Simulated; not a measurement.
{"formula": "Zr4SnS8", "space_group": "R-3m", "property": "Bader charges", "method": {"name": "r²SCAN, with Bader's analysis of the density", "program": "our DFT code", "known_error": "In our tests on over 100 crystals, our DFT code's and VASP's mean charges of an element differed by 0.01 e in the median, and by about 0.3 e at most, in perchlorates, where our DFT code's match a calculation with all the electrons."}, "notes": ["Sites are numbered by element in the order of the structure's list, and are given only where an element's atoms differ by 0.05 e or more.", "A Bader charge is not an oxidation state: in a salt it's usually smaller, and in an alloy it also counts how the atoms share the space.", "Our own script averages the atoms' charges, and gives any maximum of the density on a bond between two like atoms of a non-metal or metalloid to those atoms.", "Electrons between the atoms, as in an electride, count as an atom's unless the density has a maximum there.", "The values leave out spin–orbit coupling."], "values": {"mean_charges_e": {"Zr": 2.05, "Sn": 1.29, "S": -1.19}, "charges_of_unlike_sites_e": {"Zr1": 1.99, "Zr2": 2.07}, "mean_basin_volumes_Å3": {"Zr": 12.8, "Sn": 21.6, "S": 29.6}}, "structure": {"cell": {"a": 7.28, "c": 20.547}, "sites": [["Zr", "3a", 0, 0, 0], ["Zr", "9e", 0.5, 0, 0], ["Sn", "3b", 0, 0, 0.5], ["S", "6c", 0, 0, 0.2621], ["S", "18h", 0.1669, 0.8331, 0.0744]], "relaxed_in": "r²SCAN", "starting_structure": "a calculated one from the Alexandria database"}, "ground_state": {"method": "r²SCAN", "program": "our DFT code", "energy_above_hull_meV_per_atom": 65, "magnetic_order": "none"}, "run_times": {"this_property": ["Our DFT code, r²SCAN single point with Bader charges (13 atoms, 7×7×7 k-mesh): 10 s on 16 vCPUs (AMD EPYC)."]}}